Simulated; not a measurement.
{"formula": "Ti3VZn2", "space_group": "Cmmm", "property": "relaxed structure and formation energy", "method": {"name": "r²SCAN", "program": "dft", "known_error": "On magnetic metals in our tests, it missed measured formation enthalpies by 0.08 eV per atom and volumes by 2% on average. Its competing phases and elements may have used any of our builds. Put on one zero, their energies agreed within 0.13 meV per atom in nine of ten, but about one magnetic run in fifty ended in another state."}, "notes": ["A learned potential took the relaxation's first steps, and DFT finished it. No distortion of lower symmetry was looked for, except any that an order of spins or orbitals brings, so the crystal may be unstable against one.", "The hull is built from a list of measured and predicted phases of these elements, in the same method. Most of those were relaxed by a learned potential and then loosely by DFT, which in a few left the potential's cell as it was.", "In our tests the cohesive energies of 22 transition metals missed by 0.4 eV per atom on average, and a compound carries its elements' errors in proportion.", "The states at the Fermi level are averaged over about 0.1 eV.", "A label such as Ti1 counts that element's sites, in the structure's order.", "The formation energy is relative to ω-Ti (lower in r²SCAN than its usual form), bcc V and hcp Zn.", "Our list of phases has no other structure of this formula, so none was compared.", "r²SCAN can give a metal moments that are too large, or that the real one lacks, and can choose the wrong order."], "values": {"formation_energy_eV_per_atom": -0.173, "energy_above_hull_meV_per_atom": 8, "cohesive_energy_eV_per_atom": 3.78, "band_gap_eV": 0.0, "states_at_fermi_level_per_eV_per_atom": 0.53, "unenhanced_sommerfeld_coefficient_mJ_per_K2_per_mol_of_atoms": 1.25, "density_g_per_cm3": 5.79, "volume_Å3_per_atom": 15.55, "magnetic_order": "antiferromagnetic", "kind_of_order_is_decided_in_this_method": true, "net_moment_μB_per_formula_unit": 0.0, "dimensions_of_bonding": 3, "is_polar": false, "nearest_neighbours_Å": {"Ti–V": 2.68, "Ti–Zn": 2.7}, "neighbours": {"Ti1": "6 Zn (2 at 2.70, 2 at 2.74 and 2 at 2.75 Å), 2 V at 2.70 Å and 6 Ti (1 at 3.07, 4 at 3.16 and 1 at 3.23 Å)", "Ti2": "3 V (1 at 2.68 and 2 at 2.70 Å), 5 Zn at 2.72 to 2.76 Å and 6 Ti at 3.08 to 3.23 Å", "V": "8 Ti (2 at 2.68 and 6 at 2.70 Å), 2 V at 3.13 Å and 4 Zn at 3.15 Å", "Zn1": "8 Ti (4 at 2.70 and 4 at 2.72 Å), 4 V at 3.15 Å and 2 Zn at 3.15 Å", "Zn2": "8 Ti (4 at 2.75 and 4 at 2.76 Å) and 6 Zn (4 at 3.13 and 2 at 3.15 Å)", "Zn3": "8 Ti (2 at 2.73, 2 at 2.74 and 4 at 2.75 Å), 4 Zn (2 at 3.13 and 2 at 3.16 Å) and 2 V at 3.15 Å"}, "lowest_mixture_of_other_formulas": [{"formula": "TiZn", "space_group": "P4/mmm", "share_of_atoms": 0.5, "formation_energy_eV_per_atom": -0.263, "structure_is_by_analogy": true}, {"formula": "TiV2", "space_group": "I4/mmm", "share_of_atoms": 0.25, "formation_energy_eV_per_atom": -0.016, "structure_is_from": "Alexandria"}, {"formula": "Ti2Zn", "space_group": "I4/mmm", "share_of_atoms": 0.25, "formation_energy_eV_per_atom": -0.18, "structure_is_from": "the Materials Project"}], "energy_above_that_mixture_meV_per_atom": 8}, "structure": {"cell": {"a": 4.449, "b": 13.31, "c": 6.303}, "sites": [["Ti", "4k", 0, 0, 0.2434], ["Ti", "8n", 0, 0.3318, 0.2442], ["V", "4i", 0, 0.1674, 0], ["Zn", "2b", 0.5, 0, 0], ["Zn", "2c", 0.5, 0, 0.5], ["Zn", "4j", 0, 0.1659, 0.5]], "relaxed_in": "r²SCAN", "before_relaxation": {"source": "a calculated one from the Alexandria database", "space_group": "Cmmm", "cell": {"a": 4.447, "b": 13.234, "c": 6.334}, "sites": [["Ti", "4k", 0, 0, 0.2399], ["Ti", "8n", 0, 0.3314, 0.2401], ["V", "4i", 0, 0.1692, 0], ["Zn", "2b", 0.5, 0, 0], ["Zn", "2c", 0.5, 0, 0.5], ["Zn", "4j", 0, 0.1657, 0.5]]}}, "run_times": {"relaxation_and_ground_state": ["The learned potential PET-OMat, first guess at the structure, which DFT may not use (12 atoms): 13 s on 4 vCPUs (AMD EPYC).", "r²SCAN single point, 5 runs (12 atoms): from 10 s (200 k-points, light settings) to 80 s (200 k-points, spin-polarised, light settings) on 4 vCPUs, summing to 2.4 min.", "r²SCAN single point, 12 runs (spin-polarised): from 9 s (24 atoms, 96 k-points, light settings) to 33 s (24 atoms, 100 k-points, light settings) on 16 vCPUs, summing to 3.7 min.", "r²SCAN relaxation, 2 runs (spin-polarised): 17 s (12 atoms, 192 k-points, 6 steps) and 18 s (24 atoms, 96 k-points, 4 steps) on 16 vCPUs (AMD EPYC).", "r²SCAN single point with band energies (24 atoms, 288 k-points, bands at 130 k-points, spin-polarised): 65 s on 16 vCPUs (AMD EPYC).", "Together these used 96 vCPU-minutes."]}}